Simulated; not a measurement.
{"formula": "CuBr", "space_group": "F-43m", "property": "a first look at the phonon spectrum and its stability", "method": {"name": "harmonic phonons in a learned potential, starting from the crystal as relaxed in r²SCAN", "program": "the learned potential PET-MAD", "settings": {"potential": "PET-MAD"}, "run_in": "PET-MAD", "by_quantity": ["standard entropy: PET-MAD, harmonic, on a structure that the potential relaxed and DFT didn't, at 298 K", "heat capacity: PET-MAD, harmonic, at constant volume, on a structure that the potential relaxed and DFT didn't, at 298 K", "highest phonon at Γ without LO–TO splitting: PET-MAD, harmonic, on a structure that the potential relaxed and DFT didn't"], "in_general": "The potential, and not DFT, relaxes the crystal. Force constants come from moving each atom in a supercell. A potential has no electric fields or spins, so the LO–TO splitting is missing. In PET-MAD, 14 of 217 non-magnetic crystals known at room temperature have imaginary modes, and nine in ten of the stable ones' entropies lie within 8% of measured ones (CRC Handbook; Robie and Hemingway, 1995). The potential gives the forces, and no DFT is run. Our own scripts relax the crystal, and find the force constants and frequencies at the calculated wavevectors. phonopy interpolates, and the scripts sum over its modes."}, "notes": ["Harmonic phonons in the learned potential PET-MAD, which learned r²SCAN, from moving each atom in a supercell at least 19 Å across. The potential itself relaxed the crystal, to 22.55 Å³ per atom, and every value here is for that structure, which DFT didn't relax. The potential has no electric fields, so a polar insulator's LO–TO splitting is missing, and the top of its spectrum may be too low.", "Dispersion: every mode's frequency in cm⁻¹ along three lines from Γ, in the reciprocal axes of the conventional cell, up to the wave that doubles the primitive cell. A point with * is interpolated."], "structure": {"cell": {"a": 5.656}, "sites": [["Cu", "4a", 0, 0, 0], ["Br", "4c", 0.25, 0.25, 0.25]], "relaxed_in": "r²SCAN", "starting_structure": "a measured one from the Crystallography Open Database"}, "values": {"has_no_imaginary_phonon_by_a_learned_potential": true, "lowest_optical_phonon_at_Γ_(negative_if_imaginary)_by_a_learned_potential_in_cm⁻¹": 136, "highest_phonon_at_Γ_without_the_LO_shift_by_a_learned_potential_in_cm⁻¹": 136, "lowest_phonon_among_the_waves_that_double_the_cell_(negative_if_imaginary)_by_a_learned_potential_in_cm⁻¹": 35, "most_imaginary_phonon_(negative_or_0_if_there_is_none)_by_a_learned_potential_in_cm⁻¹": 0, "top_of_the_phonon_spectrum_by_a_learned_potential_in_cm⁻¹": 180, "mean_phonon_frequency_by_a_learned_potential_in_cm⁻¹": 113, "ratio_of_the_lowest_phonon_gap's_upper_edge_to_its_lower_(1_if_there_is_no_gap)_by_a_learned_potential": 1.06, "zero-point_energy_by_a_learned_potential_in_meV_per_atom": 21.1, "vibrational_entropy_at_298_K_by_a_learned_potential_in_J/(K·mol_of_atoms)": 44.6, "harmonic_heat_capacity_at_298_K_by_a_learned_potential_in_J/(K·mol_of_atoms)": 24.2}, "notes_on_the_results": {"notes": ["Stability: no mode is imaginary at the wavevectors that were calculated, and the interpolation finds none between them, though it can miss a weak instability to a uniform strain.", "At Γ the optical modes are at 136 (×3) cm⁻¹. The whole spectrum's top is 180 cm⁻¹.", "On the zone's boundary, where a wave doubles the cell, the lowest mode at each point is 35 cm⁻¹ at L and 46 cm⁻¹ at X. The softest has 56% of its kinetic energy on Cu and 44% on Br, and moves the atoms mostly across the wavevector. Cu moves furthest.", "Branches, with each element's share of their kinetic energy: 3 from 0 to 128 cm⁻¹ (66% Cu, 34% Br); 3 from 136 to 180 cm⁻¹ (66% Br, 34% Cu). The gap between them is 8 cm⁻¹ wide, and the frequency of its upper edge is 1.06 times that of its lower edge.", "The mean frequency is 113 cm⁻¹. By element it is 100 for Cu and 127 for Br. At 298 K the root-mean-square displacement along one axis is 0.184 Å for Cu and 0.144 Å for Br.", "The zero-point energy is 21.1 meV per atom, and the vibrational free energy, with it, is −58 meV per atom at 298 K, −228 at 600 K and −512 at 1000 K. At 298 K the entropy is 44.6 and the heat capacity at constant volume 24.2 J/(K·mol of atoms), which is 97% of 3R. These leave out anharmonicity, thermal expansion and any part of the electrons or spins.", "Along (ζ, 0, 0), ζ = 0: 0 (×3), 136 (×3); ζ = 1/4*: 26 (×2), 48, 144 (×2), 151; ζ = 1/2: 40 (×2), 90, 157 (×2), 164; ζ = 3/4*: 45 (×2), 118, 162, 166 (×2); ζ = 1: 46 (×2), 127, 160, 170 (×2).", "Along (ζ, ζ, 0), ζ = 0: as above; ζ = 1/4: 21, 34, 70, 142, 148, 165; ζ = 1/2: 36, 51, 110, 155, 160, 174; ζ = 3/4: 44, 52, 125, 159, 166, 175; ζ = 1: 46 (×2), 127, 160, 170 (×2).", "Along (ζ, ζ, ζ), ζ = 0: as above; ζ = 1/8*: 17 (×2), 47, 139 (×2), 152; ζ = 1/4*: 29 (×2), 84, 146 (×2), 171; ζ = 3/8*: 34 (×2), 105, 151 (×2), 176; ζ = 1/2: 35 (×2), 110, 152 (×2), 180."]}, "run_times": {"this_calculation": ["The learned potential PET-MAD, relaxation, and finite-displacement phonons in a supercell (256 atoms, 12 displacements): 15 s on 4 vCPUs (AMD EPYC).", "phonopy, phonon spectrum and thermal properties from given force constants (2 atoms): 1 s on 4 vCPUs (AMD EPYC).", "phonopy, phonon dispersion from given force constants (2 atoms): 1 s on 4 vCPUs (AMD EPYC).", "Together these used 68 vCPU-seconds."]}}